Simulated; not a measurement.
{"formula": "Sn3GeO5", "space_group": "P2_1", "property": "Seebeck coefficient against doping and temperature", "of": {"carriers": "electrons"}, "method": {"name": "Boltzmann equation at a constant relaxation time, on r²SCAN's bands with spin–orbit coupling", "program": "The DFT code and BoltzTraP2 26.3.1", "known_error": "In our only tests with gaps over 1 eV in r²SCAN, on three oxides and TiCoSb, whose gaps reach 2.2 eV, it fell short of all 14 measured coefficients, typically by a third. Our checks add no k-points between the lines that a note describes, so a value can occasionally be off by several times what they show, above all where many bands cross near an edge, as in a supercell."}, "notes": ["Each mass is that of one parabolic band with as many electrons and the same conductivity or Seebeck coefficient.", "The values without an axis are for grains of all orientations side by side. In so low a symmetry the axes are the conductivity's principal ones, which are found anew at each doping and temperature.", "While one sign of carrier conducts, the coefficient depends on how the relaxation time changes with energy, and not on its length. The second set of values has scattering in proportion to the density of states, which in doped crystals missed measurements by more, nearly always falling short, and sometimes had the wrong sign.", "The highest power factor is sought among the dopings of 10¹⁷ to 10²¹ per cm³ that give the coefficient the carriers' own sign, and leave the Fermi level within 0.5 eV of the gap.", "Doping only moves the Fermi level in the static crystal's bands, which is crude at 10²¹ per cm³. Phonon drag and polarons are left out, and whether the crystal can be so doped or so heated isn't calculated.", "The remaining notes are on the crystal's structure and ground state.", "The gap in r²SCAN is typically 20 to 30% too narrow, by our tests."], "structure": {"cell": {"a": 5.392, "b": 10.031, "c": 5.498, "beta": 93.49}, "sites": [["Sn", "2a", 0.0002, 0, 0.0042], ["Sn", "2a", 0.0592, 0.7475, 0.5074], ["Sn", "2a", 0.4724, 0.2474, 0.0554], ["Ge", "2a", 0.4535, 0.0237, 0.5594], ["O", "2a", 0.1711, 0.6674, 0.8574], ["O", "2a", 0.2388, 0.5762, 0.3614], ["O", "2a", 0.2818, 0.0888, 0.799], ["O", "2a", 0.3212, 0.094, 0.2869], ["O", "2a", 0.4235, 0.8492, 0.5583]], "relaxed_in": "r²SCAN", "starting_structure": "a calculated one from the Open Quantum Materials Database"}, "values": {"net_doping_per_cm3": [1e+18, 1e+19, 1e+20, 1e+21], "seebeck_coefficient_microvolt_per_K": {"300 K": [-532, -337, -158, -53], "600 K": [-636, -438, -247, -100], "900 K": [-698, -500, -306, -136]}, "seebeck_coefficient_with_scattering_by_density_of_states_microvolt_per_K": {"300 K": [-461, -268, -106, -16], "600 K": [-562, -365, -178, -37], "900 K": [-621, -423, -230, -66]}, "seebeck_coefficient_by_axis_microvolt_per_K": {"best conducting": {"300 K": [-534, -338, -160, -56], "600 K": [-640, -442, -252, -99], "900 K": [-699, -501, -306, -130]}, "second": {"300 K": [-531, -335, -156, -42], "600 K": [-627, -429, -238, -92], "900 K": [-688, -490, -296, -131]}, "third": {"300 K": [-532, -337, -158, -67], "600 K": [-642, -445, -256, -122], "900 K": [-718, -520, -326, -163]}}, "conductivity_over_relaxation_time_1e18_per_ohm_m_s": {"300 K": [0.035, 0.35, 3.4, 26], "600 K": [0.031, 0.31, 3.0, 25], "900 K": [0.027, 0.27, 2.6, 22]}, "conductivity_over_relaxation_time_by_axis_1e18_per_ohm_m_s": {"best conducting": {"300 K": [0.05, 0.49, 4.8, 41], "600 K": [0.045, 0.45, 4.4, 38], "900 K": [0.04, 0.4, 3.9, 34]}, "second": {"300 K": [0.04, 0.4, 3.8, 25], "600 K": [0.034, 0.34, 3.3, 24], "900 K": [0.028, 0.28, 2.8, 22]}, "third": {"300 K": [0.015, 0.15, 1.4, 12], "600 K": [0.013, 0.13, 1.3, 12], "900 K": [0.012, 0.12, 1.2, 11]}}, "undoped_seebeck_coefficient_microvolt_per_K": {"900 K": -64}, "undoped_seebeck_coefficient_with_scattering_by_density_of_states_microvolt_per_K": {"900 K": 321}, "undoped_seebeck_coefficient_by_axis_microvolt_per_K": {"best conducting": {"900 K": -95}, "second": {"900 K": -454}, "third": {"900 K": 466}}, "undoped_conductivity_over_relaxation_time_1e18_per_ohm_m_s": {"900 K": 6.2e-05}, "undoped_conductivity_over_relaxation_time_by_axis_1e18_per_ohm_m_s": {"best conducting": {"900 K": 7.8e-05}, "second": {"900 K": 5.9e-05}, "third": {"900 K": 4.8e-05}}, "undoped_carriers_of_each_sign_per_cm3": {"900 K": 1200000000000000.0}, "fermi_level_above_the_conduction_band_bottom_eV": {"300 K": [-0.09, -0.03, 0.05, 0.22], "600 K": [-0.24, -0.12, 0.01, 0.2], "900 K": [-0.43, -0.25, -0.06, 0.17]}, "conductivity_mass_in_electron_masses": {"300 K": [0.81, 0.81, 0.84, 1.1], "600 K": [0.91, 0.91, 0.94, 1.1], "900 K": [1.0, 1.0, 1.1, 1.3]}, "seebeck_mass_in_electron_masses": {"300 K": [1.4, 1.4, 1.4, 1.8], "600 K": [1.5, 1.5, 1.5, 1.8], "900 K": [1.6, 1.6, 1.6, 1.8]}, "highest_power_factor_over_relaxation_time_1e10_W_per_m_K2_s": {"300 K": 8.6, "600 K": 25, "900 K": 42}, "doping_at_that_power_factor_per_cm3": {"300 K": 2e+20, "600 K": 7e+20, "900 K": 8e+20}, "seebeck_coefficient_at_that_power_factor_microvolt_per_K": {"300 K": -131, "600 K": -119, "900 K": -148}, "gap_of_these_bands_eV": 1.86}, "ground_state": {"method": "r²SCAN", "program": "dft", "energy_above_hull_meV_per_atom": 90, "magnetic_order": "none"}, "notes_on_the_results": {"notes": ["The bands have a gap of 1.86 eV, against a gap of 1.88 eV without spin–orbit coupling.", "Within 0.3 eV of their bottom, the conduction bands have minima at a point near k = (0.21, 0, 0.25) (2 valleys, in one spin–orbit branch), at a point near k = (0.21, 0, 0.25) (2 valleys, in one spin–orbit branch, 0.02 eV higher) and at a point near k = (0.19, 0.5, 0.21) (2 valleys, 0.20 eV higher). Here k is in the reciprocal axes of the conventional cell. Valleys with a barrier of under 15 meV between them count as one. Where the coupling parts the spins, a valley that is named for a point may lie beside it. Where two bands cross, the interpolation can make the crossing look like a valley.", "The sums count the calculated bands' states within 1.2 eV of the band edges, with BoltzTraP2's limit on the Fermi function's argument (fd._FD_XMAX) set to 60. For the second set, our script finds the mean squared velocity at each energy in bins of 0.005 meV, on up to eight randomly shifted k-meshes.", "BoltzTraP2 interpolated the bands from 716 k-points that symmetry leaves distinct, and misses further points near the edges by about 1 meV. The crystal's lattice planes lie up to 10.0 Å apart, so each k-point near a band edge was put on a line of 12 across the zone, at right angles to those planes. As a check, the sums were repeated with lines of half as many, and with a Fourier series that is smoother from one line to the next, each time with other random shifts. That changes the given tables of Seebeck coefficients and conductivities by 4% or less, with a coefficient's size taken as at least 86 μV/K and at most 500.", "The undoped values hang on the gap, and the coefficient above all on the assumption that electrons and holes have the same relaxation time. At 900 K the two sets disagree even in its sign, so the bands alone don't settle it. At 900 K they hold only for a perfect crystal, since a real one's defects can outnumber so few carriers. At 300 and 600 K so few carriers cross the gap that they aren't given."]}, "run_times": {"this_property": ["r²SCAN+SOC single point with band energies, 3 runs (18 atoms, 36 k-points): from 36 s (bands at 52 k-points) to 2.4 min (bands at 208 k-points) on 16 vCPUs (AMD EPYC), summing to 3.9 min.", "r²SCAN+SOC single point with band energies, 2 runs (18 atoms, 36 k-points, bands at 213 k-points): 2.9 to 3.3 min each on 16 vCPUs (Intel Xeon).", "BoltzTraP2, band interpolation and Boltzmann transport, 3 runs (18 atoms, 16 bands): from 18 s (435 irreducible k-points) to 27 s (716 irreducible k-points) on 4 vCPUs (AMD EPYC), summing to 65 s.", "BoltzTraP2, band interpolation and search for valleys (18 atoms, 16 bands, 296 irreducible k-points): 4 s on 4 vCPUs (AMD EPYC).", "Together these used 2.8 vCPU-hours."]}}